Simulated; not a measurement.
{"formula": "BaMgPdAl", "space_group": "R3m", "property": "plasma frequency and Fermi velocity", "method": {"name": "r²SCAN", "program": "The DFT code and BoltzTraP2 26.3.1", "known_error": "In our tests on 28 metals, its plasma frequencies missed the measured ones by 13% in the median and were mostly too high, most of all in the magnets Fe and FeSn, at 1.7 and 2.6 times the measured."}, "notes": ["BoltzTraP2 interpolated the bands from 213 irreducible k-points. The sums over the Fermi surface are at 300 K, without spin–orbit coupling. The plasma frequency is Drude's, unscreened. All electrons are taken to have one mean free path λ, which isn't calculated. Correlations that make electrons heavier are left out."], "structure": {"cell": {"a": 4.509, "c": 18.626}, "sites": [["Ba", "3a", 0, 0, 0], ["Mg", "3a", 0, 0, 0.186], ["Pd", "3a", 0, 0, 0.4755], ["Al", "3a", 0, 0, 0.7987]], "relaxed_in": "r²SCAN", "starting_structure": "a calculated one from the Alexandria database"}, "values": {"plasma_frequency_eV": 4.39, "rms_fermi_velocity_1e5_m_per_s": 5.41, "resistivity_times_mean_free_path_1e-16_ohm_m2": 15.6, "lowest_plasma_frequency_eV": 1.88, "highest_plasma_frequency_eV": 5.21, "resistivity_times_mean_free_path_along_best_axis_1e-16_ohm_m2": 11.7, "resistivity_times_mean_free_path_along_worst_axis_1e-16_ohm_m2": 48.0}, "ground_state": {"method": "r²SCAN", "program": "dft", "energy_above_hull_meV_per_atom": 101, "magnetic_order": "none"}, "notes_on_the_results": {"notes": ["The plasma frequency is 5.21 eV in the ab plane and 1.88 along c, with a root mean square of 4.39. On their own k-mesh, these sums have 0.69 states per eV and atom at the Fermi level.", "The resistivity times λ is 11.7 × 10⁻¹⁶ Ω m² in the ab plane and 48.0 along c, with a harmonic mean of 15.6."]}, "run_times": {"this_property": ["r²SCAN single point with band energies, 3 runs (4 atoms, 500 k-points): from 10 s (bands at 80 k-points) to 14 s (bands at 320 k-points) on 4 vCPUs, summing to 35 s.", "BoltzTraP2, band interpolation and Boltzmann transport, 2 runs (4 atoms, 3 bands): 10 s (80 irreducible k-points) and 10 s (213 irreducible k-points) on 4 vCPUs (AMD EPYC).", "Together these used 3.7 vCPU-minutes."]}}